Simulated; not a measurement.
{"material": "Ti2C", "space_group": "Fd-3m (227)", "method": "Plane-wave PAW DFT in our DFT code, on a perfect, fully ordered crystal, which may really be disordered, or stable only at another pressure or temperature. The main method, r²SCAN, relaxed it at 0 K within its space group, and searched its primitive cell for a lower electronic or magnetic state. Its Fermi surface is in r²SCAN, PBEsol, LAK (the meta-GGA of Lebeda, Aschebrock and Kümmel) and HSE06, all from that structure and any moments, with no further search. Spin–orbit coupling is left out unless it's named. The interpolated bands were cut into sheets at a row of energies, for a thermal mean at 295 K, and Chambers's formula was summed over the electrons' semiclassical orbits on them, without magnetic breakdown. Except in any section on phonons, the scattering isn't calculated. Every state is assumed to have either the same mean free path λ or the same relaxation time, whose size then cancels from the weak-field Hall coefficient. In r²SCAN, PBEsol, LAK and HSE06 the sheets are the program's coarser ones, since the run with the usual ones failed. The Hall tensors for assumed scattering in r²SCAN, PBEsol, LAK and HSE06, at 295 K, and any bands' parts of them, come instead from further runs, in which our own code summed the weak-field limit of Chambers's formula over the sheets' triangles, with no orbits. Those sheets were cut at the usual accuracy. In LAK and HSE06 that sum took a denser row of energies, since its terms change sharply with energy.", "definitions": "The Hall tensor R is that of E = (R B) × J, and is negative for electrons. Its mean is a third of its trace. The Hall density is 1/|eR|, from that mean, and counts the carriers only for a single round pocket. ρλ is the resistivity times an equal path, and its mean is that of the mean conductivity. The Hall mobility is the size of the mean R over the mean resistivity, so in an anisotropic metal it mixes directions. It's left out where the anisotropy is extreme, or puts it above the mobility for every choice of axes. The ballistic conductance is per area of the named plane. x lies along a, y in the plane of a and b, and z at right angles to both.", "tests": "Our tests, as shares of a Hall tensor's largest component (or of 0.5e-10 m³/C, if that is more), for assumed scattering: in the main method, finer meshes and sheets moved about 4,000 metals' tensors at 0 K by a median 0.3%, about one in 100 by over 10%, and the worst by 56%. Our own sum over the triangles stands in for the orbits where the usual sheets failed, where ρλ differs over tenfold between directions, or where the tensors at 0 and 295 K lie very far apart. In PBEsol, VASP with BoltzTraP2 repeated 131 cells of up to 8 atoms within a median 2.5% for equal paths and 5% for equal times, though a tenth were over about 20% off, and the worst 73%. The finer settings moved the mean transverse magnetoresistance at 100 T nm by a median 0.3% of itself and up to 20%, where it's over 0.001%. HSE06's k-mesh is twice as coarse as the others', and neither it nor the phonons' meshes were tested.", "lab_check": "Our Hall coefficients missed their lab check, which was fixed beforehand for equal paths. In 15 nonmagnetic compounds at room temperature, two of them silicides and none an aluminide, the main method's differed from the measured ones by a median 59%, with one sign wrong, and 5 of 14 elements' signs were wrong too. For equal times the compounds' differed by 57%, with no sign wrong. With the phonons' own scattering they differed by 39%, with no sign wrong, in the 14 that gave a value. Most of the measurements are of films or were read off figures, and three doubtful ones were left out. Other studies of three of our worst misses, which we looked for only afterwards, differ from those used by up to tenfold and lie nearer to ours, so these figures may overstate our errors up to twofold.", "series": ["The C–Ti system: Hall coefficients"], "doubts": ["Some of these results are doubtful; see the notes after them."], "with_the_phonons'_scattering": "Its phonons weren't calculated, so its stability is unchecked too.", "Hall_coefficient_at_295_K_for_assumed_scattering_1e-10_m3_C": {"r²SCAN": {"equal_mean_free_paths": 3.6, "equal_relaxation_times": 1.96}, "PBEsol": {"equal_mean_free_paths": 3.69, "equal_relaxation_times": 2.78}, "LAK": {"equal_mean_free_paths": 2.56, "equal_relaxation_times": 1.16}, "HSE06": {"equal_mean_free_paths": 2.01, "equal_relaxation_times": 0.687}}, "its_mean_for_equal_paths": {"sign": "All 4 methods with a value have it positive, though they share that assumption.", "range_across_methods_1e-10_m3_C": 1.68, "as_percent_of_their_mean_size": 57.0}, "from_that_mean": {"r²SCAN": {"sign": "as of holes", "Hall_density_1e22_per_cm3": 1.74, "Hall_density_per_atom": 0.232, "Hall_mobility_for_each_nm_of_path_cm2_V_s": 1.5}, "PBEsol": {"sign": "as of holes", "Hall_density_1e22_per_cm3": 1.69, "Hall_density_per_atom": 0.226, "Hall_mobility_for_each_nm_of_path_cm2_V_s": 1.63}, "LAK": {"sign": "as of holes", "Hall_density_1e22_per_cm3": 2.44, "Hall_density_per_atom": 0.326, "Hall_mobility_for_each_nm_of_path_cm2_V_s": 0.999}, "HSE06": {"sign": "as of holes", "Hall_density_1e22_per_cm3": 3.1, "Hall_density_per_atom": 0.414, "Hall_mobility_for_each_nm_of_path_cm2_V_s": 0.726}}, "by_band_in_r²SCAN_for_equal_paths": {"about": "The bands near the Fermi level, upwards in energy, but for those with next to no part. Two that a screw axis sticks together on a face of the zone count as one.", "bands": [{"percent_of_the_conductivity": 24.8, "part_of_the_mean_Hall_coefficient_1e-10_m3_C": 3.54}, {"percent_of_the_conductivity": 75.2, "part_of_the_mean_Hall_coefficient_1e-10_m3_C": 0.056}]}, "magnetoresistance": {"about": "The rise of the resistivity in a field, in % and to no finer than 0.001, for equal paths. It depends only on the field times the path. A mean is over fields and currents along x, y and z. These values have no lab check.", "transverse_mean": {"r²SCAN": {"100 T nm": 1.4, "1000 T nm": 38.0}, "PBEsol": {"100 T nm": 0.95, "1000 T nm": 32.0}, "LAK": {"100 T nm": 2.2, "1000 T nm": 46.0}, "HSE06": {"100 T nm": 2.7, "1000 T nm": 55.0}}, "longitudinal_mean": {"r²SCAN": {"100 T nm": 0.43, "1000 T nm": 7.5}, "PBEsol": {"100 T nm": 0.27, "1000 T nm": 6.3}, "LAK": {"100 T nm": 0.65, "1000 T nm": 8.7}, "HSE06": {"100 T nm": 0.97, "1000 T nm": 11.0}}}, "Fermi_surface": {"r²SCAN": {"rho_lambda_1e-16_ohm_m2": 24.0, "mean_speed_1e5_m_s": 3.49, "ballistic_conductance_1e15_S_m2": {"(001)": 0.299, "(110)": 0.309, "(111)": 0.324}}, "PBEsol": {"rho_lambda_1e-16_ohm_m2": 22.7, "mean_speed_1e5_m_s": 3.45, "ballistic_conductance_1e15_S_m2": {"(001)": 0.316, "(110)": 0.328, "(111)": 0.343}}, "LAK": {"rho_lambda_1e-16_ohm_m2": 25.6, "mean_speed_1e5_m_s": 3.59, "ballistic_conductance_1e15_S_m2": {"(001)": 0.28, "(110)": 0.29, "(111)": 0.305}}, "HSE06": {"rho_lambda_1e-16_ohm_m2": 27.7, "mean_speed_1e5_m_s": 4.47, "ballistic_conductance_1e15_S_m2": {"(001)": 0.259, "(110)": 0.267, "(111)": 0.281}}}, "at_0_K": {"Hall_coefficient_1e-10_m3_C": {"r²SCAN": {"equal_mean_free_paths": 3.49, "equal_relaxation_times": 1.77}}, "largest_change_of_a_component_with_finer_meshes_and_sheets_in_r²SCAN": {"equal_mean_free_paths": {"1e-10_m3_C": 0.004, "percent_of_the_largest_component": 0.1}, "equal_relaxation_times": {"1e-10_m3_C": 0.001, "percent_of_the_largest_component": 0.0}}}, "copper_calculated_likewise": {"Hall_coefficient_at_295_K_1e-10_m3_C": {"with_the_phonons'_scattering": {"r²SCAN": -0.399, "PBEsol": -0.389, "RPBE": -0.477}, "equal_mean_free_paths": {"r²SCAN": -0.357, "PBEsol": -0.358, "LAK": -0.35, "HSE06": -0.375}, "equal_relaxation_times": {"r²SCAN": -0.452, "PBEsol": -0.453, "LAK": -0.444, "HSE06": -0.472}}, "transverse_magnetoresistance_at_100_T_nm_percent": {"r²SCAN": 0.027, "PBEsol": 0.027, "LAK": 0.027, "HSE06": 0.028}}, "structure_in_r²SCAN": {"conventional_cell": {"lengths_A": [8.6206, 8.6206, 8.6206], "angles_deg": [90.0, 90.0, 90.0]}, "primitive_vectors_A": [[0.0, 4.3103, 4.3103], [4.3103, 0.0, 4.3103], [4.3103, 4.3103, 0.0]], "fractional_sites": [["Ti", 0.8687, 0.8687, 0.8687], ["Ti", 0.8687, 0.8687, 0.394], ["Ti", 0.8687, 0.394, 0.8687], ["Ti", 0.394, 0.8687, 0.8687], ["Ti", 0.3813, 0.3813, 0.856], ["Ti", 0.3813, 0.3813, 0.3813], ["Ti", 0.3813, 0.856, 0.3813], ["Ti", 0.856, 0.3813, 0.3813], ["C", 0.625, 0.625, 0.625], ["C", 0.625, 0.625, 0.125], ["C", 0.625, 0.125, 0.625], ["C", 0.125, 0.625, 0.625]]}, "notes_on_the_results": {"doubts": ["In HSE06 the program warned of a possible lower state, with a gap or unpaired spins, though true metals can get that warning too. None was searched for."]}, "run_times": ["r²SCAN relaxation of the crystal, with a search for lower electronic states, in our DFT code (12 atoms): 121 s on 32 vCPUs (Intel Xeon).", "r²SCAN Fermi sheets at 295 K, with their orbits in a magnetic field, in our DFT code, in which at least one calculation stopped for want of memory, 2 runs: 24 to 30 s each on 16 vCPUs (AMD EPYC).", "r²SCAN Fermi sheets at 295 K, with their orbits in a magnetic field, in our DFT code (12 atoms): 136 s on 32 vCPUs (AMD EPYC).", "r²SCAN Fermi sheets at 0 K, with their orbits in a magnetic field, in our DFT code, 2 runs (12 atoms): 32 to 40 s each on 16 vCPUs (AMD EPYC 9755, Intel Xeon).", "PBEsol Fermi sheets at 295 K, with their orbits in a magnetic field, in our DFT code, in which at least one calculation stopped for want of memory: 71 s on 16 vCPUs (Intel Xeon).", "PBEsol Fermi sheets at 295 K, with their orbits in a magnetic field, in our DFT code (12 atoms): 162 s on 16 vCPUs (Intel Xeon).", "LAK Fermi sheets at 295 K, with their orbits in a magnetic field, in our DFT code, in which at least one calculation stopped for want of memory, 2 runs: 48 to 56 s each on 16 vCPUs (AMD EPYC 9755, Intel Xeon).", "LAK Fermi sheets at 295 K, with their orbits in a magnetic field, in our DFT code (12 atoms): 363 s on 32 vCPUs (Intel Xeon).", "HSE06 Fermi sheets at 295 K, with their orbits in a magnetic field, in our DFT code, in which at least one calculation stopped for want of memory, 2 runs: 94 to 110 s each on 16 vCPUs (Intel Xeon).", "HSE06 Fermi sheets at 295 K, with their orbits in a magnetic field, in our DFT code (12 atoms): 112 s on 32 vCPUs (Intel Xeon).", "r²SCAN Fermi sheets at 295 K, for the sum over their triangles, in our DFT code, in which at least one calculation stopped for want of memory: 61 s on 16 vCPUs (AMD EPYC).", "r²SCAN Fermi sheets at 295 K, for the sum over their triangles, in our DFT code (12 atoms): 302 s on 32 vCPUs (Intel Xeon).", "PBEsol Fermi sheets at 295 K, for the sum over their triangles, in our DFT code, in which at least one calculation stopped for want of memory (12 atoms): 82 s on 16 vCPUs (AMD EPYC).", "PBEsol Fermi sheets at 295 K, for the sum over their triangles, in our DFT code, in which at least one calculation stopped for want of memory (12 atoms): 101 s on 32 vCPUs (AMD EPYC).", "PBEsol Fermi sheets at 295 K, for the sum over their triangles, in our DFT code (12 atoms): 183 s on 32 vCPUs (AMD EPYC).", "LAK Fermi sheets at 295 K, for the sum over their triangles, in our DFT code, in which at least one calculation stopped for want of memory, 2 runs: 56 to 75 s each on 16 vCPUs (AMD EPYC, Intel Xeon).", "LAK Fermi sheets at 295 K, for the sum over their triangles, in our DFT code, in which at least one calculation stopped for want of memory, 2 runs: 121 to 164 s each on 32 vCPUs (Intel Xeon).", "LAK Fermi sheets at 295 K, for the sum over their triangles, in our DFT code, 2 runs (12 atoms): 290 to 377 s each on 32 vCPUs (AMD EPYC).", "HSE06 Fermi sheets at 295 K, for the sum over their triangles, in our DFT code, in which at least one calculation stopped for want of memory, 2 runs: 64 to 113 s each on 16 vCPUs (AMD EPYC, Intel Xeon).", "HSE06 Fermi sheets at 295 K, for the sum over their triangles, in our DFT code, in which at least one calculation stopped for want of memory, 2 runs (12 atoms): 219 to 224 s each on 32 vCPUs (AMD EPYC).", "HSE06 Fermi sheets at 295 K, for the sum over their triangles, in our DFT code, 2 runs (12 atoms): 319 to 788 s each on 32 vCPUs (AMD EPYC)."]}